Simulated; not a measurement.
{"molecule": "GeMe3(dmp)", "what": "The cross section and rate for the ionisation of (3-dimethylaminopropyl)trimethylgermane by electrons, with its polarisability, in the gas", "formula": "C8H21GeN", "ligands": {"Me": "methyl", "dmp": "3-dimethylaminopropyl"}, "about": "Each species is calculated as one molecule in vacuum, in its lowest form found. Molecules are chosen to fill series, and some have never been made.", "series": ["The ions of MMe3(dmp), in the gas", "The ions of GeMe3X, in the gas"], "method": {"structure": "The lowest form found of the neutral, a singlet, from starts that the learned potential OrbMol-v2 proposed. It was relaxed in ωB97X-D3(BJ), in PySCF.", "cross_section": "The binary-encounter-Bethe (BEB) model of Kim and Rudd (Phys. Rev. A 50, 3954), a formula with no fitted constant, on the binding and kinetic energies of Hartree–Fock orbitals from PySCF 2.15.1. Those are in def2-TZVP. The level with the largest share (99%) of the orbital that ωB97X-D3(BJ)'s ion lacks is moved to ωB97M-V's vertical ionisation energy, as is any that lies above that, and the others keep Hartree–Fock's energies, which are often too deep. The rates depend strongly on those levels, so they're rougher than the peak. It's the total over all the ions that a collision gives, but leaves out excitation followed by autoionisation. Orbitals of like energies are listed together. Atoms beyond Ne have that basis uncontracted, and SBKJC core potentials, after Huo and Kim (Chem. Phys. Lett. 319, 576). Ionisation from those cores is left out.", "on_G₀W₀'s_levels": "The same sum, on ωB97X-D3(BJ)'s orbitals in that basis, with their binding energies from PySCF's G₀W₀ (density-fitted, by analytic continuation), and with no level moved. Each estimates a band of the photoelectron spectrum, without spin–orbit coupling, though beyond about 20 eV a real band often breaks up into satellites. Levels that DFT puts deeper than 40 eV only keep DFT's energies, and are marked so. A level's make-up is Löwdin's, in the free atoms' orbitals.", "dipole_and_polarisability": "ωB97M-V without its VV10 term, in PySCF, with all electrons in x2c-TZVPPall and diffuse functions. The polarisability is the electronic part alone, from the dipole in small static fields."}, "checks_against_measurements": ["On 13 measured peak cross sections of main-group molecules (etchants, CO2 and halides of Si, Ga, Ge and Sn), BEB on Hartree–Fock's levels is off by a mean of 1.54 Å² (20.6%), and it misses the limits that were set beforehand (20% in values, 50% in their differences, and 85% of those with the right sign). Its mean signed error is -9.8%, and its largest is 3.71 Å². Its differences between related molecules are 38% off, and 10 of the 11 that are clearly not zero have the right sign. On those 13, BEB on G₀W₀'s levels is off by 22.7%, and misses the limits too. On 7 more (alcohols, oxides of nitrogen and C2H2), which are too few to judge, the two are off by 12.5% and 20.6%, or 16.1% and 19.5% with a rough value for SiMe4.", "The rates, and the cross sections away from the peak, aren't checked.", "On 240 measured photoelectron bands up to 20 eV, of 50 small closed-shell molecules with no metal (matched in order), G₀W₀ is off by a mean of 0.24 eV (1.6%) and at most 1.0 eV, which passes the limit of 3% that was set beforehand. On 58 measured first bands of closed shells, many with heavy atoms, G₀W₀ is off by a mean of 0.15 eV (1.3%) and at most 0.5 eV, which passes the limit of 3% that was set beforehand. Radicals' aren't checked.", "On 16 measured polarisabilities (of hydrides, halides, three metallocenes and OsO4), ωB97M-V is off by a mean of 0.31 Å³ (3.6%), which passes the limit of 6% that was set beforehand, as do its trends. It had no case like this one, so this counts as unchecked."], "vertical_ionisation_energy_eV": {"ωB97M-V": 8.21, "PBE0-D3(BJ)": 8.02, "r²SCAN-D4": 7.87, "B2GP-PLYP-D3(BJ)": 8.19}, "Hartree–Fock_orbitals_[binding_eV,kinetic_eV,electrons]": [[9.6, 43.2, 2, "moved to the ionisation energy"], [10.4, 29.0, 2], [10.9, 27.7, 4], [12.7, 35.4, 2], [13.2, 33.3, 4], [14.0, 30.6, 4], [14.4, 26.5, 6], [14.7, 26.0, 4], [15.0, 24.7, 4], [15.5, 28.1, 2], [15.8, 26.9, 2], [16.7, 28.9, 2], [17.1, 24.8, 2], [17.7, 25.7, 4], [20.8, 35.3, 2], [22.8, 36.1, 2], [24.8, 34.0, 6], [25.8, 36.5, 2], [26.0, 28.8, 2], [28.3, 35.4, 2], [33.4, 45.8, 2], [305.3, 435.9, 16], [423.0, 601.9, 2]], "BEB_cross_section_Å²": {"10 eV": 0.314, "12 eV": 1.12, "15 eV": 3.28, "20 eV": 9.47, "30 eV": 18.6, "50 eV": 26.2, "70 eV": 27.7, "100 eV": 26.9, "200 eV": 21.2, "500 eV": 12.3, "1000 eV": 7.42}, "its_peak": {"eV": 73, "Å²": 27.8}, "BEB_rate_coefficient_for_Maxwellian_electrons_m³_per_s": {"kT = 2 eV": {"value": 6.7e-16, "with_the_methods'_highest_and_lowest_ionisation_energies": [6.7e-16, 7.6e-16]}, "kT = 3 eV": {"value": 5.2e-15, "with_the_methods'_highest_and_lowest_ionisation_energies": [5.2e-15, 5.5e-15]}, "kT = 5 eV": {"value": 3.4e-14, "with_the_methods'_highest_and_lowest_ionisation_energies": [3.4e-14, 3.5e-14]}, "kT = 10 eV": {"value": 1.9e-13, "with_the_methods'_highest_and_lowest_ionisation_energies": [1.9e-13, 1.9e-13]}}, "on_G₀W₀'s_levels": {"G₀W₀_levels_[binding_eV,kinetic_eV,electrons,make-up]": [[8.5, 44.4, 2, "66% N 2p, 22% H 1s"], [9.7, 29.8, 2, "63% C 2p"], [10.2, 28.6, 4, "68% C 2p"], [11.8, 35.7, 2, "62% C 2p, 28% H 1s"], [12.3, 33.9, 4, "62% C 2p, 29% H 1s"], [13.1, 31.4, 4, "56% C 2p, 36% H 1s"], [13.5, 27.2, 6, "59% C 2p, 38% H 1s"], [13.9, 26.2, 6, "59% C 2p, 36% H 1s"], [14.1, 25.1, 2, "59% C 2p, 32% H 1s"], [14.5, 27.9, 4, "60% C 2p, 26% H 1s"], [15.5, 30.4, 2, "54% C 2p, 23% H 1s"], [15.8, 25.6, 2, "56% C 2p"], [16.3, 25.6, 4, "57% C 2p, 22% H 1s"], [18.7, 36.1, 2, "33% H 1s, 31% C 2p"], [20.2, 36.9, 2, "31% C 2s, 30% H 1s"], [21.8, 33.8, 4, "51% C 2s, 38% H 1s"], [22.0, 37.3, 2, "48% C 2s, 27% H 1s"], [22.7, 28.9, 2, "47% C 2s, 30% H 1s"], [22.9, 37.4, 2, "46% C 2s, 30% H 1s"], [24.5, 35.9, 2, "58% C 2s, 21% H 1s"], [28.4, 46.4, 2, "40% N 2s, 29% C 2s"], [279.3, 435.5, 16, "99% C 1s", "DFT's"], [391.9, 601.4, 2, "100% N 1s", "DFT's"]], "BEB_cross_section_Å²": {"10 eV": 0.27, "12 eV": 1.37, "15 eV": 4.51, "20 eV": 11.7, "30 eV": 21.9, "50 eV": 29.8, "70 eV": 31.1, "100 eV": 29.9, "200 eV": 23.3, "500 eV": 13.4, "1000 eV": 8.08}, "its_peak": {"eV": 70, "Å²": 31.1}, "BEB_rate_coefficient_for_Maxwellian_electrons_m³_per_s": {"kT = 2 eV": 8.2e-16, "kT = 3 eV": 6.5e-15, "kT = 5 eV": 4.2e-14, "kT = 10 eV": 2.2e-13}, "agreement": "Its first level, at 8.52 eV, is 4% above ωB97M-V's vertical ionisation energy. Its peak is 12% above that on Hartree–Fock's levels, and its rate at kT = 3 eV is 25% above theirs."}, "in_ωB97M-V": {"dipole_moment_D": 0.68, "mean_polarisability_Å³": 20.9}, "atoms_in_ωB97X-D3(BJ)_Å": "Ge 0.000 0.000 0.000; C -0.491 1.888 0.144; H 0.284 2.452 0.685; H -0.612 2.338 -0.853; H -1.440 2.001 0.690; C 1.678 -0.151 -0.996; H 2.477 0.415 -0.493; H 2.001 -1.201 -1.073; H 1.564 0.248 -2.016; C 0.245 -0.717 1.802; H 0.773 0.014 2.434; H -0.728 -0.946 2.259; H 0.838 -1.644 1.784; C -1.429 -0.912 -0.986; C -1.060 -2.275 -1.577; C -0.627 -3.312 -0.539; N -1.567 -3.470 0.565; C -2.861 -3.962 0.127; C -1.013 -4.325 1.600; H -2.291 -1.009 -0.307; H -1.740 -0.232 -1.797; H -1.902 -2.673 -2.170; H -0.227 -2.162 -2.292; H -0.443 -4.285 -1.049; H 0.338 -3.004 -0.103; H -3.331 -3.253 -0.571; H -3.529 -4.066 0.996; H -2.795 -4.952 -0.378; H -1.710 -4.384 2.450; H -0.815 -5.360 1.243; H -0.065 -3.903 1.967", "run_times": ["ωB97X-D3(BJ) relaxations of a neutral species, with its vibrations, and its single points in four functionals and with spin–orbit coupling, and its ions at that structure, its Hartree–Fock orbitals and its dipole in small fields, in PySCF (31 atoms): 1,021 s on 16 vCPUs (AMD EPYC).", "ωB97X-D3(BJ) single points of a neutral and its cation, with the neutral's Hartree–Fock orbitals and G0W0 levels, in PySCF (31 atoms): 401 s on 16 vCPUs (AMD EPYC)."]}